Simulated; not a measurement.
{"formula": "AgBSe2", "space_group": "P-1", "property": "orbital make-up of the electronic states", "method": {"name": "r²SCAN+rVV10, with Löwdin's projections of the states", "program": "our DFT code", "known_error": "In our tests on 61 crystals, our DFT code and VASP agreed within 0.05 eV on a centre and 1 point on a share nine times in ten, but another choice of orbitals often changes a share by 10 to 60% of itself, and typically moves a centre by 0.1 eV, or by 0.3 for an early metal's d and 0.7 for a metal's p."}, "notes": ["Our DFT code projects the states on free atoms' orbitals, made orthogonal by Löwdin's method, and our own script averages over energy, so counts and shares are approximate.", "A shell's centre is the mean energy of the middle 80% of its filled states, over all its element's atoms, and its marks are the means around their 10% and 90% points. Its count includes its share of the bonds, so a formally empty shell has one too.", "Energies are from the valence-band top, and states are counted down to −12 eV, or −17 for B 2p and Se 4p. A shell may have gaps between its marks, so its centre is a mean and needn't be a level. Weight in a distant band can pull a mark far out, and the centre too.", "The shares of the highest filled and the lowest empty state are means over any states that are degenerate with them. Those within 0.3 eV can differ, since a flatter band nearby can outweigh that state.", "The rest of the states lies in shells that aren't named, such as most elements' outer s, or in no orbital, as between the atoms. Most metals' empty p shells aren't projected on, so their neighbours' counts and shares take in part of that weight.", "These states are calculated without spin–orbit coupling, which would split Se 4p.", "The remaining notes are on the crystal's structure and ground state.", "r²SCAN+rVV10 puts Cu's and Ag's filled d levels too high, so such a compound's gap is typically 0.6 to 1.1 eV too narrow, and can close."], "caution": "The crystal's structure or ground state is in some doubt; see the notes after the results.", "structure": {"cell": {"a": 5.893, "b": 6.442, "c": 6.027, "alpha": 77.5, "beta": 63.34, "gamma": 87.25}, "sites": [["Ag", "1a", 0, 0, 0], ["Ag", "1d", 0.5, 0, 0], ["B", "2i", 0.1535, 0.3873, 0.8699], ["Se", "2i", 0.1045, 0.4382, 0.2003], ["Se", "2i", 0.3988, 0.2142, 0.6583]], "relaxed_in": "r²SCAN+rVV10", "starting_structure": "a calculated one from the Alexandria database"}, "values": {"filled_shells": {"Ag 4d": {"electrons_per_atom": 9.8, "centre_eV": -3.37, "lower_mark_eV": -4.6, "upper_mark_eV": -2.2}, "B 2p": {"electrons_per_atom": 2.3, "centre_eV": null, "lower_mark_eV": null, "upper_mark_eV": -1.6}, "Se 4p": {"electrons_per_atom": 4.3, "centre_eV": -2.52, "lower_mark_eV": -5.8, "upper_mark_eV": -0.5}}, "shares_within_0.3_eV_of_the_valence_band_top_percent": {"Se 4p": 76, "Ag 4d": 15, "B 2p": 2, "the rest": 8}, "shares_within_0.3_eV_of_the_conduction_band_bottom_percent": {"B 2p": 68, "Se 4p": 18, "Ag 4d": 1, "the rest": 13}, "shares_of_the_highest_filled_state_percent": {"Se 4p": 65, "Ag 4d": 24, "B 2p": 2, "the rest": 9}, "shares_of_the_lowest_empty_state_percent": {"B 2p": 76, "Se 4p": 14, "the rest": 10}}, "ground_state": {"method": "r²SCAN+rVV10", "program": "our DFT code", "energy_above_hull_meV_per_atom": 144, "magnetic_order": "none"}, "notes_on_the_results": {"notes": ["Part of B 2p lies far down, among the s bands, which pull its lower mark down to −13.1 eV, and can pull its centre too, which comes out at −5.44 eV, so neither is given as a value.", "The remaining notes are on the crystal's structure and ground state.", "Another structure of this formula, one built by analogy with a form of CuBSe₂, in space group I-42d, lies 98 meV per atom below the crystal."]}, "run_times": {"this_property": ["Our DFT code, r²SCAN+rVV10 single point with density of states (8 atoms, 100 k-points, 1,089-point k-mesh for the density of states): 33 s on 16 vCPUs (AMD EPYC)."]}}